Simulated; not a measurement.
{"formula": "AgGa3Al6", "space_group": "Cmc2_1", "property": "optical response and colour of a metal", "method": {"name": "r²SCAN", "program": "dft", "known_error": "In our tests on 21 metals, its reflectance near 633 nm missed the measured one by 4 percentage points in the median, but by 19 to 28 in copper, TiN and AuAl₂, and in an earlier test by 38 in VN."}, "notes": ["The spectrum is that of independent particles, without local fields or spin–orbit coupling. The free electrons' damping isn't calculated, but taken as 0.1 eV. The transitions between bands are smeared by 0.1 eV, and their lifetimes, which would smooth peaks and dips, are left out.", "A reflectance is a flat surface's at normal incidence, and the colour is that of its mirror reflection in daylight. They and ε are means over polarisations. The film is free-standing and has that mean ε, and the sunlight is AM1.5G. The sphere is far smaller than the wavelength, and a value for a range is a mean over photon energy.", "The lowest plasmon is taken as the first energy at which ε₁ rises through zero with an ε₂ under 2, or under 5 if that zero is sharp. The strongest peak of energy loss can lie far higher. Over 8 eV ε₁ often grazes zero, so the plasmon can be many eV wide, and another zero could have counted. Its energy hasn't been tested against measurement."], "structure": {"cell": {"a": 7.715, "b": 13.362, "c": 6.841}, "sites": [["Ag", "4a", 0, 0.1704, 0], ["Ga", "4a", 0, 0.4443, 0.278], ["Ga", "8b", 0.246, 0.0879, 0.497], ["Al", "4a", 0, 0.0021, 0.7294], ["Al", "4a", 0, 0.2137, 0.6271], ["Al", "8b", 0.1854, 0.2677, 0.3028], ["Al", "8b", 0.1852, 0.4018, 0.62]], "relaxed_in": "r²SCAN", "starting_structure": "a calculated one from the Alexandria database"}, "values": {"unscreened_plasma_energy_of_free_electrons_eV": 5.49, "least_unscreened_plasma_energy_over_polarisations_eV": 5.1, "polarisation_of_plasmon_and_onset": "along b", "lowest_plasmon_eV": 14.17, "interband_onset_eV": null, "reflectance_percent": {"450 nm": 85, "550 nm": 85, "633 nm": 85, "650 nm": 85}, "permittivity_at_633_nm": {"ε1": -42, "ε2": 27}, "interband_ε2": {"0.5 eV": 297, "0.75 eV": 177, "1 eV": 110, "1.25 eV": 72, "1.5 eV": 48, "2 eV": 26, "3 eV": 9.0, "5 eV": 2.1}, "plasmonic_quality_−ε1/ε2_at_633_nm": 1.5, "colour_CIELAB": {"L*": 94, "a*": 0, "b*": 0, "C*": 0}, "sunlight_absorbed_by_an_opaque_piece_percent": 14, "daylight_through_a_10_nm_film_percent": 10, "width_of_hyperbolic_range_eV": 0.0, "absorption_of_a_small_sphere_in_water_um2_per_um3": {"400 to 700 nm": 4.4, "700 to 1350 nm": 1.1}, "mean_interband_ε2_from_800_to_2500_nm": 126}, "ground_state": {"method": "r²SCAN", "program": "dft", "energy_above_hull_meV_per_atom": 117, "magnetic_order": "none"}, "notes_on_the_results": {"notes": ["The free electrons' plasma energy is 5.49 eV (5.4 along a, 5.9 along b and 5.1 along c). The plasmon is given for light polarised along b, where the crystal conducts best. With the transitions between bands, the lowest plasmon lies at 14.17 eV, where that polarisation's ε₁ rises through zero and ε₂, with the free electrons' part, is 0.24.", "For light polarised along b, the ε₂ of the transitions between bands is already over 1 at 0.3 eV, the lowest energy that is looked at, so no onset is given. A clear window, in which it stays under 1 just above the plasmon, is looked for only where the plasmon lies under 5 eV.", "At 633 nm, depending on the polarisation, it reflects 83% along a, 87% along b and 86% along c, a contrast of 5 points by the unrounded values.", "The absorption of a small sphere of it in water has no strong, clear peak between 0.5 and 5 eV, but rises to 55 μm² per μm³ by 5 eV. The sphere's plasmon needs ε₁ near −3.5 and a small ε₂."]}, "run_times": {"this_property": ["r²SCAN single point with independent-particle optics (20 atoms, 192 k-points, 48-point k-mesh for the optics, 182 bands, k·p interpolation between the k-points): 56 s on 16 vCPUs (AMD EPYC)."]}}